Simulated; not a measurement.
{"subject": "A step of wet etching: the Si–Si bond of Si(OH)₃–SiH₂OH, attacked in water by HF, with 3 further water molecules", "context": "The cluster is a free molecule that stands for one site of silicon, with no lattice to hold it. The etchant is met in dilute HF. Clusters and etchants are crossed systematically, so this needn't be a workable etch, and one step's rate isn't a film's etch rate.", "cluster_smiles": "O[Si:1](O)(O)[SiH2:2]O", "etchant_smiles": "[FH:3]", "numbered_atoms": "1 is the centre, 2 leaves it, and 3 or an atom like it attacks. Protons on N, O, S and halogens are free to move, so the names are of the starting forms.", "total_charge": 0, "method": {"search": "A learned potential (OrbMol-v2), with a correction for the solvent that we fitted to DFT, searched at random for the complexes, intermediates and saddles, with protons passing directly or by way of the other molecules. It kept only paths on which the named etchant breaks the named bond, though a water may bind the centre too, and which leave the cluster's other bonds whole. So an attack by another of the molecules, on another bond or on a capping group may be faster. Most of that search ran on a quicker network that we taught to copy the potential, which then refined the lowest. All structures are closed shells, so no path by way of radicals, or of the solid's own electrons and holes, was searched.", "structures_and_vibrations": "B3LYP-D4 in PySCF, in a C-PCM continuum of water with SMD's radii (but at least 2 Å for metals), then converged the lowest candidates, followed each saddle downhill to both its ends by relaxations in short steps, and gave the vibrations, by differences of its forces. Its basis is def2-SVP on H to F, and def2-TZVP on heavier atoms without the main groups' f functions, with diffuse functions on N, chalcogens and halogens. Every structure, vibration and energy here is from DFT or beyond. ", "energies": "Final energies are single points by PySCF, in the def2-TZVPD basis with density fitting, in SMD's continuum of water at 25 °C, with SMD18's radii for Br and I and at least 2 Å for each metal. Elements past Kr have def2's scalar-relativistic core potentials, and there is no other relativity, no spin–orbit coupling and no counterpoise correction. The second continuum is C-PCM, with 1.2 times the van der Waals radii (1.32 Å for H, and at least 2.4 Å for metals) and no surface tensions. The values in a vacuum are on the same structures. There most ions with two or more negative charges don't bind their last electrons, which only the basis holds in. CCSD(T) is a composite estimate of its basis limit in a vacuum, with ωB97M-V's solvation energy added: Hartree–Fock in quadruple zeta, MP2's correlation extrapolated from triple and quadruple zeta (both by PySCF), and Psi4's DLPNO-CCSD(T) less its local MP2 in triple zeta, with its normal cut-offs, but for a tight one on pairs and looser ones on triples. The bases are jun-cc-pV(n+d)Z for H, B to F and Al to Cl, cc-pwCVnZ for the d block, and aug-cc-pwCVnZ less its highest diffuse shell for the heavier p block, with core potentials from Cu on. The d block's outer cores and the heavier p block's d shells are correlated, and other cores are frozen. On 14 small reactions of ours, the local approximation was 0.014 eV (0.6% of their mean size) from canonical CCSD(T) on average, and at most 0.04 eV (3%), and bound every complex a little too weakly.", "charges_and_bond_orders": "Charges, Wiberg's bond orders (both in intrinsic atomic orbitals) and frontier levels are ωB97M-V's in SMD. Atoms are numbered by their lines in that point's own structure, and angles are in degrees.", "free_energies": "A free energy adds to each method's energy the zero-point and thermal terms of a rigid rotor and harmonic oscillator, with Grimme's free-rotor entropy for soft modes, at 1 mol/L. Each state is the lowest arrangement that was found for it, with no symmetry number or entropy of conformers, so values are for one bond. Changes of conformer and of hydrogen bonds, the moves of protons away from an intermediate's centre or within the reactants' and products' complexes, and a metal's uptake of water are all taken to be fast.", "barriers_and_rates": "The barrier is the largest rise in free energy along the path, from the separate reactants, their complex, or any intermediate that is reached before that rise's top. B3LYP-D4, with estimated thermal terms, judges which minima off the path are so reached. But where such a minimum seemed deep enough to raise the barrier, and its way in lay within about 30 kJ/mol of that top, ωB97M-V at 25 °C settles it for all methods. Every method's barrier is along the path that is lowest by ωB97M-V, which needn't be its own lowest. Rates are Eyring's, with no tunnelling or recrossing. The continuum is that of pure water at 25 °C at every temperature, which is a rough stand-in for a hot or concentrated bath, and its own entropy is counted in the energy. Bringing molecules together costs a gas's entropy here, so a barrier from the separate reactants probably grows too fast with temperature, by roughly 15 kJ/mol in 100 K, and these rates give no reliable activation energy."}, "known_errors": "These calculations missed their check against measurements, in every method. On 31 measured rates of molecules in water, ωB97M-V's barriers are 13 kJ/mol (17%) off on average, which is over a hundredfold in rate. It orders 49 of 53 clearly different pairs of molecules' rates rightly, but its differences are about as far off as the measured ones are large. Against 19 etch rates of Si, Ge and their compounds, each taken as one site's barrier, it's 27 kJ/mol (30%) off, and orders only 16 of 21 clear pairs rightly, so it doesn't predict selectivities. Its 22 activation energies are 30 kJ/mol (51%) too low on average. No molecule tested an oxidation, fluoride's attack on Si, or any bond of Si or Ge but Si–O, and nothing tested HfO₂, ZrO₂, a low-k film or any III–V compound but AlN. For Si–Si and Si–H bonds, ωB97M-V's barriers are 4 kJ/mol (5%) off on average against five etch rates of silicon, in baths with no oxidant. In our own tests, three new searches in place of the one, with an earlier and less thorough way of following them up, moved 102 barriers by 4 kJ/mol (6%) on average, 13 of them by over 10, and by at most 26. Converging and vibrating the structures again in a triple-zeta basis on every atom moved 21 smaller cases' barriers by 1.2 kJ/mol (1.4%) on average, and by at most 4. The forces leave out the grid's response. Adding it, on a finer grid, moved 34 structures' free energies by 0.3 kJ/mol on average (0.4% of a typical barrier), and by at most 3.", "separate_reactants": {"about": "The zero of every level is the cluster alone at 1 mol/L, and the etchant together with its waters at 1 mol/L, each in the continuum.", "cluster": {"centre": "Si3", "centre's_charge": 1.54, "centre's_neighbours": [{"atoms": "Si3–Si2", "group": "SiH₂(O), which leaves", "length_ang": 2.342, "bond_order": 0.88, "charge": 0.78}, {"atoms": "Si3–O4", "group": "OH", "length_ang": 1.648, "bond_order": 0.74, "charge": -0.91, "hydrogen_bonds_accepted": 0, "angle_from_the_leaving_atom": 114}, {"atoms": "Si3–O5", "group": "OH", "length_ang": 1.648, "bond_order": 0.74, "charge": -0.91, "hydrogen_bonds_accepted": 0, "angle_from_the_leaving_atom": 113}, {"atoms": "Si3–O6", "group": "OH", "length_ang": 1.647, "bond_order": 0.77, "charge": -0.91, "hydrogen_bonds_accepted": 0, "angle_from_the_leaving_atom": 105}], "highest_filled_eV": -10.023, "lowest_empty_eV": 0.666}, "etchant_with_its_waters": {"molecules": "HF + 3 H₂O", "highest_filled_eV": -11.694}}, "mechanism": "associative: the centre takes a new group, and the bond breaks afterwards", "lowest_path_found": [{"point": "the reactants' complex", "molecules": "Si₂H₆O₄ + HF + 3 H₂O", "free_energy_at_25_C_kJ_per_mol": {"ωB97M-V": 17.3, "PBE0-D3(BJ)": 9.0, "r²SCAN-D4": 7.8, "LC-ωPBE-D3(BJ)": 17.5, "CCSD(T)": 20.7, "ωB97M-V in C-PCM": 15.0}, "energy_without_thermal_terms_by_ωB97M-V_kJ_per_mol": -45.7, "centre": "Si2", "centre's_charge": 1.52, "centre's_neighbours": [{"atoms": "Si2–Si5", "group": "SiH₂(O), which leaves", "length_ang": 2.351, "bond_order": 0.86, "charge": 0.77}, {"atoms": "Si2–O1", "group": "OH", "length_ang": 1.634, "bond_order": 0.77, "charge": -0.94, "hydrogen_bonds_accepted": 0, "angle_from_the_leaving_atom": 114}, {"atoms": "Si2–O3", "group": "OH", "length_ang": 1.643, "bond_order": 0.77, "charge": -0.91, "hydrogen_bonds_accepted": 0, "angle_from_the_leaving_atom": 106}, {"atoms": "Si2–O4", "group": "OH", "length_ang": 1.669, "bond_order": 0.68, "charge": -0.89, "hydrogen_bonds_accepted": 1, "angle_from_the_leaving_atom": 112}]}, {"point": "saddle 1", "what": "Between the two ends of its descents, Si2–F7 forms and H17 moves from F7 to O8.", "unstable_mode_per_cm": "141i", "that_mode_mostly_changes": ["Si2–F7", "F7–H17"], "free_energy_at_25_C_kJ_per_mol": {"ωB97M-V": 51.5, "PBE0-D3(BJ)": 52.4, "r²SCAN-D4": 45.3, "LC-ωPBE-D3(BJ)": 55.2, "CCSD(T)": 61.2, "ωB97M-V in C-PCM": 56.6}, "energy_without_thermal_terms_by_ωB97M-V_kJ_per_mol": -15.1, "centre": "Si2", "centre's_charge": 1.5, "centre's_neighbours": [{"atoms": "Si2–Si5", "group": "SiH₂(O), which leaves", "length_ang": 2.338, "bond_order": 0.87, "charge": 0.78}, {"atoms": "Si2–O1", "group": "OH", "length_ang": 1.692, "bond_order": 0.68, "charge": -0.94, "hydrogen_bonds_accepted": 0, "angle_from_the_leaving_atom": 99}, {"atoms": "Si2–O3", "group": "OH", "length_ang": 1.663, "bond_order": 0.72, "charge": -0.92, "hydrogen_bonds_accepted": 0, "angle_from_the_leaving_atom": 122}, {"atoms": "Si2–O4", "group": "OH", "length_ang": 1.684, "bond_order": 0.68, "charge": -0.88, "hydrogen_bonds_accepted": 1, "angle_from_the_leaving_atom": 116}, {"atoms": "Si2–F7", "group": "F", "length_ang": 2.195, "bond_order": 0.2, "charge": -0.65, "hydrogen_bonds_accepted": 1, "angle_from_the_leaving_atom": 78}], "other_changing_bonds": [{"atoms": "F7–H17", "length_ang": 1.338, "bond_order": 0.25}, {"atoms": "O8–H17", "length_ang": 1.068, "bond_order": 0.58}]}, {"point": "intermediate 1", "what": "an adduct", "molecules": "Si₂H₆O₄F⁻ + H₃O⁺ + 2 H₂O", "free_energy_at_25_C_kJ_per_mol": {"ωB97M-V": 32.0, "PBE0-D3(BJ)": 30.2, "r²SCAN-D4": 23.4, "LC-ωPBE-D3(BJ)": 34.0, "CCSD(T)": 41.1, "ωB97M-V in C-PCM": 35.2}, "energy_without_thermal_terms_by_ωB97M-V_kJ_per_mol": -40.8, "centre": "Si2", "centre's_charge": 1.54, "centre's_neighbours": [{"atoms": "Si2–Si5", "group": "SiH₂(O), which leaves", "length_ang": 2.344, "bond_order": 0.84, "charge": 0.71}, {"atoms": "Si2–O1", "group": "OH", "length_ang": 1.682, "bond_order": 0.71, "charge": -0.92, "hydrogen_bonds_accepted": 0, "angle_from_the_leaving_atom": 123}, {"atoms": "Si2–O3", "group": "OH", "length_ang": 1.782, "bond_order": 0.52, "charge": -0.86, "hydrogen_bonds_accepted": 1, "angle_from_the_leaving_atom": 94}, {"atoms": "Si2–O4", "group": "OH", "length_ang": 1.699, "bond_order": 0.66, "charge": -0.88, "hydrogen_bonds_accepted": 1, "angle_from_the_leaving_atom": 121}, {"atoms": "Si2–F7", "group": "F", "length_ang": 1.783, "bond_order": 0.43, "charge": -0.67, "hydrogen_bonds_accepted": 0, "angle_from_the_leaving_atom": 83}]}, {"point": "saddle 2", "what": "Between the two ends of its descents, Si2–Si5 breaks.", "unstable_mode_per_cm": "138i", "that_mode_mostly_changes": ["Si2–Si5"], "free_energy_at_25_C_kJ_per_mol": {"ωB97M-V": 78.8, "PBE0-D3(BJ)": 80.8, "r²SCAN-D4": 75.8, "LC-ωPBE-D3(BJ)": 98.5, "CCSD(T)": 91.6, "ωB97M-V in C-PCM": 84.9}, "energy_without_thermal_terms_by_ωB97M-V_kJ_per_mol": 7.1, "centre": "Si2", "centre's_charge": 1.88, "centre's_neighbours": [{"atoms": "Si2–Si5", "group": "SiH₂(O), which leaves", "length_ang": 3.077, "bond_order": 0.29, "charge": 0.23}, {"atoms": "Si2–O1", "group": "OH", "length_ang": 1.66, "bond_order": 0.7, "charge": -0.88, "hydrogen_bonds_accepted": 1, "angle_from_the_leaving_atom": 83}, {"atoms": "Si2–O3", "group": "OH", "length_ang": 1.647, "bond_order": 0.73, "charge": -0.89, "hydrogen_bonds_accepted": 1, "angle_from_the_leaving_atom": 78}, {"atoms": "Si2–O4", "group": "OH", "length_ang": 1.645, "bond_order": 0.75, "charge": -0.91, "hydrogen_bonds_accepted": 0, "angle_from_the_leaving_atom": 87}, {"atoms": "Si2–F7", "group": "F", "length_ang": 1.635, "bond_order": 0.57, "charge": -0.62, "hydrogen_bonds_accepted": 0, "angle_from_the_leaving_atom": 174}]}, {"point": "intermediate 2", "what": "an intermediate with the bond broken and a new group on the centre", "molecules": "SiH₃O₃F + SiH₄O + 3 H₂O", "free_energy_at_25_C_kJ_per_mol": {"ωB97M-V": 41.8, "PBE0-D3(BJ)": 48.7, "r²SCAN-D4": 43.6, "LC-ωPBE-D3(BJ)": 64.7, "CCSD(T)": 51.1, "ωB97M-V in C-PCM": 42.4}, "energy_without_thermal_terms_by_ωB97M-V_kJ_per_mol": -17.0, "centre": "Si2", "centre's_charge": 1.99, "centre's_neighbours": [{"atoms": "Si2–Si5", "group": "SiH₂(O), which leaves", "length_ang": 4.065, "bond_order": 0, "charge": 0.19}, {"atoms": "Si2–O1", "group": "OH", "length_ang": 1.612, "bond_order": 0.8, "charge": -0.93, "hydrogen_bonds_accepted": 0, "angle_from_the_leaving_atom": 82}, {"atoms": "Si2–O3", "group": "OH", "length_ang": 1.616, "bond_order": 0.81, "charge": -0.94, "hydrogen_bonds_accepted": 0, "angle_from_the_leaving_atom": 49}, {"atoms": "Si2–O4", "group": "OH", "length_ang": 1.641, "bond_order": 0.72, "charge": -0.89, "hydrogen_bonds_accepted": 1, "angle_from_the_leaving_atom": 93}, {"atoms": "Si2–F7", "group": "F", "length_ang": 1.612, "bond_order": 0.62, "charge": -0.59, "hydrogen_bonds_accepted": 0, "angle_from_the_leaving_atom": 153}]}, {"point": "saddle 3", "what": "Between the two ends of its descents, H12 moves from O3 to Si5 and H16 moves from O6 to O9.", "unstable_mode_per_cm": "1013i", "that_mode_mostly_changes": ["O3–H12", "Si5–H12"], "free_energy_at_25_C_kJ_per_mol": {"ωB97M-V": 55.2, "PBE0-D3(BJ)": 56.3, "r²SCAN-D4": 43.3, "LC-ωPBE-D3(BJ)": 74.1, "CCSD(T)": 66.5, "ωB97M-V in C-PCM": 56.5}, "energy_without_thermal_terms_by_ωB97M-V_kJ_per_mol": -2.8, "centre": "Si2", "centre's_charge": 1.97, "centre's_neighbours": [{"atoms": "Si2–Si5", "group": "SiH₂(O), which leaves", "length_ang": 3.904, "bond_order": 0, "charge": 0.4}, {"atoms": "Si2–O1", "group": "OH", "length_ang": 1.649, "bond_order": 0.71, "charge": -0.89, "hydrogen_bonds_accepted": 1, "angle_from_the_leaving_atom": 78}, {"atoms": "Si2–O3", "group": "OH", "length_ang": 1.605, "bond_order": 0.85, "charge": -0.98, "hydrogen_bonds_accepted": 1, "angle_from_the_leaving_atom": 47}, {"atoms": "Si2–O4", "group": "OH", "length_ang": 1.625, "bond_order": 0.77, "charge": -0.94, "hydrogen_bonds_accepted": 0, "angle_from_the_leaving_atom": 100}, {"atoms": "Si2–F7", "group": "F", "length_ang": 1.615, "bond_order": 0.62, "charge": -0.59, "hydrogen_bonds_accepted": 0, "angle_from_the_leaving_atom": 152}], "other_changing_bonds": [{"atoms": "O3–H12", "length_ang": 1.186, "bond_order": 0.43}, {"atoms": "Si5–H12", "length_ang": 1.868, "bond_order": 0.49}, {"atoms": "O6–H16", "length_ang": 1.029, "bond_order": 0.65}, {"atoms": "O9–H16", "length_ang": 1.54, "bond_order": 0.18}]}, {"point": "the products' complex", "molecules": "SiH₃O₃F + SiH₄O + 3 H₂O", "free_energy_at_25_C_kJ_per_mol": {"ωB97M-V": -131.2, "PBE0-D3(BJ)": -116.6, "r²SCAN-D4": -132.0, "LC-ωPBE-D3(BJ)": -114.9, "CCSD(T)": -131.4, "ωB97M-V in C-PCM": -135.5}, "energy_without_thermal_terms_by_ωB97M-V_kJ_per_mol": -188.4, "centre": "Si2", "centre's_charge": 2.0, "centre's_neighbours": [{"atoms": "Si2–Si5", "group": "SiH₃(O), which leaves", "length_ang": 6.049, "bond_order": 0, "charge": 1.03}, {"atoms": "Si2–O1", "group": "OH", "length_ang": 1.644, "bond_order": 0.71, "charge": -0.89, "hydrogen_bonds_accepted": 1}, {"atoms": "Si2–O3", "group": "OH", "length_ang": 1.61, "bond_order": 0.8, "charge": -0.95, "hydrogen_bonds_accepted": 0}, {"atoms": "Si2–O4", "group": "OH", "length_ang": 1.613, "bond_order": 0.8, "charge": -0.94, "hydrogen_bonds_accepted": 0}, {"atoms": "Si2–F7", "group": "F", "length_ang": 1.61, "bond_order": 0.62, "charge": -0.59, "hydrogen_bonds_accepted": 0}]}], "barrier": {"at_25_C_kJ_per_mol": {"ωB97M-V": 78.8, "PBE0-D3(BJ)": 80.8, "r²SCAN-D4": 75.8, "LC-ωPBE-D3(BJ)": 98.5, "CCSD(T)": 91.6, "ωB97M-V in C-PCM": 84.9}, "range_over_the_methods_kJ_per_mol": 22.7, "that_range_as_percent_of_ωB97M-V's_barrier": 29, "by_ωB97M-V_it_runs": "from the separate reactants to saddle 2", "its_parts_by_ωB97M-V_kJ_per_mol": {"energy_in_a_vacuum": 5.8, "the_continuum": 1.3, "zero_point_energy": 15.5, "thermal_enthalpy": -4.8, "minus_T_times_entropy": 61.1}, "the_same_rise_by_the_structures'_B3LYP-D4_kJ_per_mol": 89.7}, "rates": [{"celsius": 25, "barrier_by_ωB97M-V_kJ_per_mol": 78.8, "log10_of_the_rate_per_second_with_1_mol_per_L_of_etchant": {"ωB97M-V": -1.0, "PBE0-D3(BJ)": -1.4, "r²SCAN-D4": -0.5, "LC-ωPBE-D3(BJ)": -4.5, "CCSD(T)": -3.2, "ωB97M-V in C-PCM": -2.1}, "log10_of_the_dilute_rate_constant_from_the_separate_reactants_by_ωB97M-V_L_per_mol_s": -1.0}, {"celsius": 80, "barrier_by_ωB97M-V_kJ_per_mol": 90.4, "log10_of_the_rate_per_second_with_1_mol_per_L_of_etchant": {"ωB97M-V": -0.5, "PBE0-D3(BJ)": -0.8, "r²SCAN-D4": 0.0, "LC-ωPBE-D3(BJ)": -3.4, "CCSD(T)": -2.4, "ωB97M-V in C-PCM": -1.4}}], "other_minima": [{"point": "intermediate 3", "what": "an adduct", "molecules": "Si₂H₇O₄F + 3 H₂O", "free_energy_at_25_C_kJ_per_mol": {"ωB97M-V": 11.4, "PBE0-D3(BJ)": 15.4, "r²SCAN-D4": 10.1, "LC-ωPBE-D3(BJ)": 16.0, "CCSD(T)": 16.1, "ωB97M-V in C-PCM": 12.9}, "energy_without_thermal_terms_by_ωB97M-V_kJ_per_mol": -59.1, "centre": "Si2", "centre's_charge": 1.54, "centre's_neighbours": [{"atoms": "Si2–Si5", "group": "SiH₂(O), which leaves", "length_ang": 2.348, "bond_order": 0.85, "charge": 0.72}, {"atoms": "Si2–O1", "group": "OH", "length_ang": 1.671, "bond_order": 0.71, "charge": -0.92, "hydrogen_bonds_accepted": 0, "angle_from_the_leaving_atom": 121}, {"atoms": "Si2–O3", "group": "OH", "length_ang": 1.671, "bond_order": 0.71, "charge": -0.92, "hydrogen_bonds_accepted": 0, "angle_from_the_leaving_atom": 119}, {"atoms": "Si2–O4", "group": "OH₂", "length_ang": 1.937, "bond_order": 0.36, "charge": -0.73, "hydrogen_bonds_accepted": 0, "angle_from_the_leaving_atom": 94}, {"atoms": "Si2–F7", "group": "F", "length_ang": 1.728, "bond_order": 0.48, "charge": -0.65, "hydrogen_bonds_accepted": 0, "angle_from_the_leaving_atom": 89}]}], "net_reaction": {"about": "That bond's reaction with the neutral reagent, between separate molecules in the continuum with no explicit water, each at 1 mol/L but for water, which is pure. Against eight measured equilibria, ωB97M-V's net reactions are 28 kJ/mol (109%) too favourable for the four in which HF replaces a borate's OH, and 6 (47%) off on average for the rest. Against the NBS tables (Wagman et al., J. Phys. Chem. Ref. Data 11, Suppl. 2, 1982), ωB97M-V in SMD hydrates a lone HF 14 kJ/mol (43%) too weakly, and a water 4 kJ/mol (16%) too strongly, which by itself makes the side with HF too high.", "smiles": "F + O[SiH2][Si](O)(O)O >> O[SiH3] + O[Si](O)(O)F", "free_energy_at_25_C_kJ_per_mol": {"ωB97M-V": -173.0, "PBE0-D3(BJ)": -152.3, "r²SCAN-D4": -170.6, "LC-ωPBE-D3(BJ)": -157.8, "CCSD(T)": -170.8, "ωB97M-V in C-PCM": -174.5}, "energy_without_thermal_terms_by_ωB97M-V_kJ_per_mol": -163.9}, "other_saddles_or_held_points": {"about": "These are the structures' own B3LYP-D4 energies, with no thermal terms, above the reactants' complex. None is on the paths above.", "list": [{"between": ["the reactants' complex", "intermediate 3"], "is_a_saddle": true, "energy_kJ_per_mol": 61.4, "changing_bonds_ang": ["O–H 1.58", "Si–F 1.92", "F–H 1.50", "O–H 1.25", "O–H 1.17"]}, {"between": ["intermediate 3", "intermediate 2"], "is_a_saddle": true, "energy_kJ_per_mol": 106.2, "changing_bonds_ang": ["Si–Si 3.00", "O–H 1.05", "O–H 1.45"]}, {"between": ["the products' complex", "intermediate 3"], "is_a_saddle": true, "energy_kJ_per_mol": 115.8, "changing_bonds_ang": ["Si–Si 3.11"]}]}, "starts_in_the_search": 8734, "series": ["Si(OH)₃ bound to a substituted Si, in which what changes is the group that leaves", "Si(OH)₃–SiH₂OH with each etchant"], "structures_ang": {"the separate cluster": ["O -0.403 1.040 -2.103", "Si -0.522 1.294 -0.459", "Si 0.334 -0.631 0.563", "O 1.920 -0.912 0.215", "O 0.405 -0.505 2.205", "O -0.640 -1.862 0.066", "H -0.718 1.735 -2.702", "H -1.938 1.532 -0.065", "H 0.263 2.492 -0.055", "H 2.176 -1.027 -0.712", "H -0.420 -0.385 2.699", "H -0.454 -2.773 0.347"], "the reactants' complex": ["O 0.122 -0.691 -1.959", "Si -1.105 0.298 -1.526", "O -1.825 0.876 -2.885", "O -2.144 -0.670 -0.649", "Si -0.429 2.181 -0.291", "O 0.449 1.739 1.056", "F -0.596 0.070 2.860", "O 1.497 -1.860 0.058", "O 2.824 0.334 0.873", "O -0.799 -1.850 1.471", "H 0.642 -1.170 -1.262", "H -2.139 0.264 -3.570", "H -2.979 -0.287 -0.336", "H 0.488 3.029 -1.093", "H -1.610 2.996 0.104", "H 0.022 1.174 1.745", "H -0.689 -0.803 2.262", "H 2.067 -2.630 -0.089", "H 2.087 -1.117 0.364", "H 3.386 0.714 0.181", "H 2.035 0.923 0.916", "H 0.085 -1.970 1.031", "H -1.389 -1.551 0.738"], "saddle 1": ["O -0.658 -3.143 1.138", "Si -0.426 -1.920 -0.008", "O -0.509 -2.848 -1.386", "O -1.781 -0.956 0.255", "Si 1.603 -1.059 0.773", "O 1.471 0.541 1.283", "F 0.010 -0.385 -1.515", "O -0.294 1.997 -1.389", "O -1.951 1.756 0.569", "O 1.904 2.758 -0.243", "H -1.348 -3.799 0.953", "H -0.402 -2.318 -2.191", "H -2.373 -1.327 0.928", "H 2.131 -1.857 1.918", "H 2.659 -1.021 -0.267", "H 0.727 0.773 1.862", "H -0.144 0.945 -1.483", "H -0.981 2.058 -0.639", "H 0.575 2.371 -1.014", "H -2.868 2.026 0.406", "H -1.947 0.768 0.493", "H 1.903 1.969 0.353", "H 2.698 2.667 -0.793"], "intermediate 1": ["O 2.685 -0.377 -1.745", "Si 1.601 0.233 -0.612", "O 0.514 -1.154 -0.883", "O 1.871 -0.217 1.004", "Si -0.023 1.835 -1.152", "O -1.539 1.270 -1.653", "F 2.636 1.664 -0.367", "O -0.005 -1.091 2.746", "O -3.198 0.107 0.159", "O -1.387 -1.670 0.650", "H 3.471 0.176 -1.856", "H -0.608 -1.447 -0.038", "H 2.477 0.388 1.459", "H -0.365 2.691 0.015", "H 0.493 2.744 -2.217", "H -1.545 0.619 -2.373", "H 0.974 -1.997 -1.027", "H 0.329 -1.859 3.234", "H 0.750 -0.784 2.177", "H -2.675 0.637 -0.493", "H -3.370 0.707 0.902", "H -2.129 -0.980 0.513", "H -0.957 -1.494 1.558"], "saddle 2": ["O 2.057 0.492 -0.494", "Si 0.829 1.373 -1.181", "O -0.656 1.367 -0.468", "O 0.932 1.696 -2.790", "Si -0.242 -1.407 -1.950", "O -1.413 -1.262 -0.619", "F 1.300 2.839 -0.632", "O 1.789 -0.821 1.950", "O -0.757 -1.050 1.868", "O -1.285 1.445 2.217", "H 2.129 -0.389 -0.900", "H -1.174 0.534 -0.529", "H 0.708 0.936 -3.350", "H -1.185 -1.668 -3.109", "H 0.259 -2.828 -1.761", "H -2.239 -1.767 -0.688", "H -2.212 1.696 2.351", "H 1.969 -0.235 1.179", "H 0.272 -1.014 1.922", "H -1.056 -0.094 2.083", "H -1.007 -1.202 0.885", "H 2.063 -0.314 2.732", "H -1.079 1.672 1.281"], "intermediate 2": ["O -1.442 -0.261 -1.262", "Si -0.336 -1.082 -2.101", "O 1.110 -0.373 -2.236", "O -0.314 -2.561 -1.392", "Si 2.120 0.520 0.715", "O 0.727 -0.034 1.822", "F -0.833 -1.289 -3.621", "O -1.189 2.365 -0.762", "O -1.241 1.632 1.894", "O -0.215 -2.417 1.392", "H -1.355 0.719 -1.136", "H 1.551 -0.092 -1.358", "H 0.256 -3.255 -1.759", "H 3.234 0.109 1.662", "H 2.020 1.963 1.172", "H 0.357 -0.964 1.650", "H 0.380 -3.097 1.745", "H -0.336 2.732 -1.047", "H -1.268 2.010 0.983", "H -0.060 0.614 1.882", "H -1.057 2.382 2.481", "H -1.862 2.952 -1.144", "H -0.246 -2.576 0.422"], "saddle 3": ["O 0.370 0.399 -2.482", "Si -0.961 0.839 -1.613", "O -0.619 1.788 -0.365", "O -1.738 -0.542 -1.255", "Si 1.822 0.772 1.124", "O 1.360 -1.003 0.955", "F -1.940 1.626 -2.627", "O -1.990 1.204 1.983", "O 1.691 -1.831 -1.450", "O -1.199 -1.277 1.334", "H 0.986 1.088 -2.776", "H 0.387 1.555 0.220", "H -1.606 -0.927 -0.355", "H 2.070 0.772 2.607", "H 3.220 0.625 0.592", "H 1.535 -1.386 0.015", "H 1.297 -1.088 -1.962", "H -2.944 1.365 1.918", "H -1.611 1.543 1.137", "H 0.382 -1.186 1.159", "H 2.620 -1.876 -1.725", "H -1.570 -0.440 1.729", "H -1.564 -2.021 1.837"], "the products' complex": ["O -0.673 0.747 -2.615", "Si -2.021 0.914 -1.689", "O -1.700 2.012 -0.557", "O -2.616 -0.496 -1.178", "Si 2.397 -1.238 1.838", "O 1.187 -0.577 0.905", "F -3.172 1.542 -2.623", "O -0.725 1.226 1.767", "O 1.796 0.630 -1.344", "O -1.073 -2.062 0.286", "H -0.677 0.103 -3.341", "H 3.338 -0.186 2.295", "H -2.043 -1.101 -0.618", "H 1.726 -1.861 3.000", "H 3.148 -2.261 1.070", "H 1.439 -0.111 0.046", "H 0.952 0.730 -1.840", "H -0.289 1.947 2.247", "H -1.331 1.735 0.335", "H -1.502 -2.264 1.132", "H 2.109 1.534 -1.188", "H -0.006 0.590 1.544", "H -0.264 -1.553 0.526"], "intermediate 3": ["O 1.794 1.012 1.786", "Si 0.963 -0.422 1.565", "O 1.810 -1.855 1.417", "O 1.407 -0.163 -0.302", "Si -1.354 -0.434 1.189", "O -1.825 -0.497 -0.421", "F 0.664 -0.631 3.254", "O 0.854 2.181 -1.314", "O 0.057 -1.917 -1.866", "O -1.792 1.861 -1.832", "H 1.794 1.318 2.705", "H 1.799 -2.394 2.221", "H 1.201 0.752 -0.686", "H -1.994 0.800 1.720", "H -1.966 -1.585 1.913", "H -1.282 -1.072 -1.008", "H 1.033 -0.835 -0.928", "H 0.980 2.870 -0.643", "H -0.122 2.166 -1.496", "H 0.100 -1.807 -2.830", "H 0.177 -2.867 -1.707", "H -1.903 1.024 -1.320", "H -2.393 2.496 -1.414"]}, "run_times": ["search by a learned potential (OrbMol-v2) plus a model of solvation, 3 runs (11 to 23 atoms): 32 to 1,405 s each on 16 vCPUs (AMD EPYC, Intel Xeon).", "convergence of saddles, with the descents to their ends, by B3LYP-D4 in C-PCM water, in PySCF, 7 runs (23 atoms): 406 to 812 s each on 8 vCPUs (AMD EPYC, Intel Xeon).", "relaxation of the lowest candidates by B3LYP-D4 in C-PCM water, in PySCF, 6 runs (23 atoms): 50 to 325 s each on 8 vCPUs (AMD EPYC).", "vibrations by B3LYP-D4 in C-PCM water, in PySCF, 8 runs (23 atoms): 428 to 798 s each on 16 vCPUs (AMD EPYC, Intel Xeon).", "def2-TZVPD single points in PySCF, in four functionals in SMD water, and in ωB97M-V also in C-PCM and a vacuum, 17 runs (2 to 23 atoms): 11 to 667 s each on 4 vCPUs (AMD EPYC, Intel Xeon).", "relaxation of the lowest candidates by B3LYP-D4 in C-PCM water, in PySCF, 5 runs (2 to 12 atoms): 12 to 139 s each on 4 vCPUs (AMD EPYC).", "vibrations by B3LYP-D4 in C-PCM water, in PySCF, 5 runs (2 to 12 atoms): 7 to 258 s each on 4 vCPUs (AMD EPYC).", "search by a learned potential (OrbMol-v2) plus a model of solvation, 3 runs (2 to 8 atoms): 11 to 142 s each on 4 vCPUs (AMD EPYC)."]}